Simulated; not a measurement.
{"formula": "C30H18N6O4S12", "space_group": "P-1", "property": "effective masses", "method": {"name": "r²SCAN+rVV10 without spin–orbit coupling or phonons, as the bare bands' conductivity masses, averaged over each edge's carriers at 300 K", "program": "The DFT code and BoltzTraP2 26.3.1"}, "notes": ["A carrier's mass is the harmonic mean over directions.", "The distance to the next band is the least at one k-point, among the states within 0.1 eV of the edge.", "A density-of-states mass gives the effective density of states at 300 K, and can lie under the conductivity mass where a band isn't parabolic.", "Values are capped at 50 mₑ. A heavier mass is only rough, and the interpolation's noise can make it far too light.", "Coordinates of k are in the reciprocal axes of the conventional cell."], "caution": "Some of these results are doubtful; see the notes after them.", "values": {"electron_mass_mₑ": "over 50", "electron_masses_by_direction_mₑ": {"at 9° from [10−1]": 30, "at 14° from [101]": "over 50", "at 3° from the normal to the ac plane": "over 50"}, "electron_density_of_states_mass_mₑ": 13, "effective_density_of_conduction_states_at_300_K_per_cm3": 1.1e+21, "conduction_bottom_at": "zone-boundary point k = (0, 0.5, −0.5)", "distance_to_the_next_conduction_band_eV": 0.96, "hole_mass_mₑ": 6.8, "hole_masses_by_direction_mₑ": {"at 16° from [110]": 3.2, "at 19° from [1−10]": 12, "at 16° from the normal to the ab plane": 20}, "hole_density_of_states_mass_mₑ": 6.4, "effective_density_of_valence_states_at_300_K_per_cm3": 4.1e+20, "valence_top_at": "zone-boundary point k = (0.5, 0, −0.5)", "distance_to_the_next_valence_band_eV": 0.0}, "structure": {"cell": {"a": 9.623, "b": 10.22, "c": 10.485, "alpha": 93.12, "beta": 114.59, "gamma": 110.49}, "sites": [["C", "2i", 0.0387, 0.1809, 0.1412], ["C", "2i", 0.0609, 0.8443, 0.6624], ["C", "2i", 0.1364, 0.2083, 0.0744], ["C", "2i", 0.1577, 0.5352, 0.8392], ["C", "2i", 0.2026, 0.8908, 0.7897], ["C", "2i", 0.2129, 0.5665, 0.9843], ["C", "2i", 0.2496, 0.9557, 0.5298], ["C", "2i", 0.2575, 0.2556, 0.897], ["C", "2i", 0.3587, 0.6859, 0.3575], ["C", "2i", 0.3725, 0.528, 0.5238], ["C", "2i", 0.383, 0.9169, 0.6388], ["C", "2i", 0.394, 0.2967, 0.0278], ["C", "2i", 0.4271, 0.593, 0.4272], ["C", "2i", 0.4354, 0.6407, 0.9467], ["C", "2i", 0.4484, 0.4278, 0.5996], ["H", "2i", 0.0333, 0.483, 0.7498], ["H", "2i", 0.1474, 0.5505, 0.0478], ["H", "2i", 0.2516, 0.9445, 0.4265], ["H", "2i", 0.2624, 0.2673, 0.7967], ["H", "2i", 0.2671, 0.0652, 0.5659], ["H", "2i", 0.292, 0.5634, 0.7169], ["H", "2i", 0.3555, 0.8038, 0.6069], ["H", "2i", 0.4633, 0.6597, 0.1579], ["H", "2i", 0.5063, 0.9839, 0.6502], ["O", "2i", 0.2693, 0.5515, 0.5524], ["O", "2i", 0.3953, 0.368, 0.6803], ["N", "2i", 0.3031, 0.7616, 0.2967], ["N", "2i", 0.297, 0.5817, 0.8183], ["N", "2i", 0.3842, 0.632, 0.0485], ["S", "2i", 0.0404, 0.8313, 0.4881], ["S", "2i", 0.0627, 0.1822, 0.8873], ["S", "2i", 0.1275, 0.2024, 0.3283], ["S", "2i", 0.18, 0.8918, 0.9479], ["S", "2i", 0.3538, 0.2621, 0.1742], ["S", "2i", 0.41, 0.9575, 0.8201]], "relaxed_in": "r²SCAN+rVV10", "starting_structure": "a measured one from the Crystallography Open Database"}, "ground_state": {"method": "r²SCAN+rVV10", "program": "dft", "energy_above_hull_meV_per_atom": 295, "magnetic_order": "none"}, "notes_on_the_results": {"notes": ["Electrons, whose edge lies at the zone-boundary point k = (0, 0.5, −0.5): 29.5 mₑ at 9° from [10−1], 66 at 14° from [101] and 310 at 3° from the normal to the ac plane, with a harmonic mean of 57. Their density-of-states mass, with all bands and valleys, is 12.7 mₑ. At the edge's own wavevector, the next band lies 1.05 eV higher. Among the states within 0.1 eV of the edge, that vertical distance falls to about 0.96 eV.", "HSE06 puts the conduction bottom at zone-boundary point k = (0, 0, 0.5), so the electrons' masses may differ from these.", "The gap of these bands, 0.40 eV, is well under HSE06's with spin–orbit coupling, 1.06, so their edges may be other states than the real ones, or have other shapes.", "The remaining notes are on the crystal's structure and ground state.", "In r²SCAN+rVV10, a gap as narrow as this crystal's is often half the real one, or less."], "on_the_method": {"known_error": "We have no test on crystals of molecules or on bands as narrow as its electrons' and holes', whose masses depend strongly on the functional, and whose real carriers often hop as small polarons."}}, "run_times": {"this_property": ["r²SCAN+rVV10 single point with band energies, 6 runs (70 atoms, 36 k-points): from 10 s (bands at 2 k-points) to 67 s (bands at 320 k-points) on 16 vCPUs (AMD EPYC), summing to 4.2 min.", "BoltzTraP2, band interpolation and Boltzmann transport (70 atoms, 3 bands, 416 irreducible k-points): 3 s on 4 vCPUs (AMD EPYC).", "Together these used 68 vCPU-minutes."]}}